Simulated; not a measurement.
{"material": "amorphous Sc₀.₇Si₀.₃O₁.₆₅ on InGaAs₂", "family": "amorphous insulators on silicon, germanium and other cubic channels", "design": {"channel": "InGaAs2", "host": "Sc", "guest": "Si", "share": 0.3, "nitrogen": 0}, "what": "one periodic stack of amorphous Sc₀.₇Si₀.₃O₁.₆₅ and InGaAs₂(001), with two interfaces", "formula": "Ga24In24Sc40As40O106Si17", "method": "A stack is periodic, with two abrupt interfaces on InGaAs₂(001), and has no native oxide, interlayer, hydrogen or fixed charge. Both of the channel's faces end in Ga and In. The insulator has just enough extra anions to take the electrons of the faces' cut bonds. The channel is an unstrained, ordered cell of eight atoms, and not a random alloy. The insulator was melted and quenched between the faces by the learned potential PET-MAD, with every mass set to 25 u, under restraints that keep the channel whole, its back bonds free of anions, the anions apart and the film unpolarised. Then r²SCAN relaxed it for up to about eight steps at one k-point, with the channel's inner planes held, and lined up the two sides by the potentials at their atoms. The insulator's edges are medians over 6 cells of the glass alone, which PET-MAD quenched and r²SCAN relaxed. They are from PBE0 with 1/ε∞ of exact exchange, in one snapshot of PET-MAD's zero-point and 300 K vibrations. The channel's edges are HSE06's at r²SCAN's lattice, with the valence edge raised as spin–orbit coupling raises r²SCAN's. The code is our DFT code, but for the channel's lattice and spin–orbit shift and the glass's ε∞, which are VASP's.", "check_against_measurements": {"summary": "This method failed its check, against internal photoemission from one group on 12 channels and photoemission from seven groups on silicon. Between channels, a change in the insulator's conduction edge over the channel's valence edge was 0.68 eV off (root mean square), where 0.5 was allowed and predicting no change gives 0.70. A change of insulator was 0.69 eV off for electrons, against 0.64, and 0.87 for holes, against 0.92. Without silica, both were about twice as far off as predicting no change. Against internal photoemission, the conduction edges of insulators other than silica lay 0.5 eV too low on silicon, on average, and 0.5 eV too high on germanium. Barriers for holes were 0.7 eV too high on average, and Al₂O₃'s and HfO₂'s on silicon 0.9 to 2.3 eV too high. Nine of the alloy channels weren't compared, SiGe among them. The channel's gap, which the barrier for electrons subtracts, is unchecked, as are the density, the permittivity and the bonds.", "properties": {}}, "caveats": ["The potential feels no long-range field, and it sets where the ions near the interface end up, and so the interface's dipole. Melting eight pairs again in r²SCAN moved their mean barriers by up to 0.7 eV, and the standard errors leave that out.", "A stack has a gap if r²SCAN gives it over 0.3 eV at its one k-point. The others are averaged in, and the mean is unsound if they are the majority.", "By our own rule, a cell is partly crystallised if its cations' strongest Bragg peak is over half a perfect crystal's. Glassy ones have 0.15 to 0.4 of it, and some lie between.", "The hybrid's gaps of these glasses can miss those of real films by about 2 eV either way. Silica's is 9.9 eV against a measured 8.9 (Afanas'ev and Stesmans, 2000)."], "this_stack": {"electron_barrier_ev": 3.601, "hole_barrier_ev": 2.718, "r2scan_gap_at_one_k_point_ev": 1.334}, "mean_of_all_stacks": {"electron_barrier_ev": 3.432, "hole_barrier_ev": 2.887, "percent_with_a_gap": 100.0}, "partly_crystallised": false, "strongest_bragg_peak_of_the_cations": 0.211, "mean_atom_of_the_channel_faces": {"bonds_to_insulator_anions": 2.062, "bonds_to_insulator_cations": 0.188, "bonds_along_the_face": 0.0, "share_with_under_four_bonds": 0.0}, "largest_force_left_ev_angstrom": 0.102, "quench_ps": 13.8, "structure_from_learned_potential": {"lattice_angstrom": [[11.782, 0.0, 0.0], [0.0, 11.782, 0.0], [0.0, 0.0, 34.821]], "sites_fractional": [["Ga", 0.01, 0.9842, 0.4209], ["In", 0.2305, 0.216, 0.4266], ["Ga", 0.0195, 0.5242, 0.4188], ["In", 0.2418, 0.7405, 0.4291], ["Ga", 0.5267, 0.0237, 0.4244], ["In", 0.7496, 0.2293, 0.4313], ["Ga", 0.5421, 0.5405, 0.4138], ["In", 0.7762, 0.7901, 0.4219], ["As", 0.1178, 0.369, 0.3828], ["As", 0.3914, 0.1331, 0.3831], ["As", 0.1298, 0.8696, 0.3796], ["As", 0.3871, 0.6381, 0.3814], ["As", 0.6319, 0.3731, 0.3836], ["As", 0.8941, 0.1274, 0.3839], ["As", 0.6258, 0.8929, 0.3796], ["As", 0.8915, 0.64, 0.3807], ["Ga", 0.0012, 0.2536, 0.3386], ["In", 0.2582, 0.0051, 0.3389], ["Ga", 0.0071, 0.7541, 0.3373], ["In", 0.2542, 0.5024, 0.34], ["Ga", 0.5048, 0.2589, 0.3396], ["In", 0.7597, 0.0108, 0.3375], ["Ga", 0.5052, 0.7599, 0.3392], ["In", 0.7575, 0.5058, 0.3395], ["As", 0.1151, 0.125, 0.2961], ["As", 0.385, 0.375, 0.2961], ["As", 0.1151, 0.625, 0.2961], ["As", 0.385, 0.875, 0.2961], ["As", 0.6151, 0.125, 0.2961], ["As", 0.885, 0.375, 0.2961], ["As", 0.6151, 0.625, 0.2961], ["As", 0.885, 0.875, 0.2961], ["Ga", 0.0, 0.0, 0.2538], ["In", 0.25, 0.25, 0.2538], ["Ga", 0.0, 0.5, 0.2538], ["In", 0.25, 0.75, 0.2538], ["Ga", 0.5, 0.0, 0.2538], ["In", 0.75, 0.25, 0.2538], ["Ga", 0.5, 0.5, 0.2538], ["In", 0.75, 0.75, 0.2538], ["As", 0.1151, 0.375, 0.2115], ["As", 0.385, 0.125, 0.2115], ["As", 0.1151, 0.875, 0.2115], ["As", 0.385, 0.625, 0.2115], ["As", 0.6151, 0.375, 0.2115], ["As", 0.885, 0.125, 0.2115], ["As", 0.6151, 0.875, 0.2115], ["As", 0.885, 0.625, 0.2115], ["Ga", 0.0, 0.25, 0.1692], ["In", 0.25, 0.0, 0.1692], ["Ga", 0.0, 0.75, 0.1692], ["In", 0.25, 0.5, 0.1692], ["Ga", 0.5, 0.25, 0.1692], ["In", 0.75, 0.0, 0.1692], ["Ga", 0.5, 0.75, 0.1692], ["In", 0.75, 0.5, 0.1692], ["As", 0.1151, 0.125, 0.1269], ["As", 0.385, 0.375, 0.1269], ["As", 0.1151, 0.625, 0.1269], ["As", 0.385, 0.875, 0.1269], ["As", 0.6151, 0.125, 0.1269], ["As", 0.885, 0.375, 0.1269], ["As", 0.6151, 0.625, 0.1269], ["As", 0.885, 0.875, 0.1269], ["Ga", 0.9946, 0.0083, 0.084], ["In", 0.2419, 0.2548, 0.0825], ["Ga", 0.9967, 0.5069, 0.0842], ["In", 0.2461, 0.7539, 0.0876], ["Ga", 0.4958, 0.0038, 0.0853], ["In", 0.7453, 0.2548, 0.082], ["Ga", 0.4998, 0.5008, 0.0852], ["In", 0.7518, 0.7488, 0.0817], ["As", 0.0951, 0.3782, 0.0394], ["As", 0.379, 0.1254, 0.0405], ["As", 0.1196, 0.886, 0.047], ["As", 0.3759, 0.6237, 0.0482], ["As", 0.6082, 0.3816, 0.038], ["As", 0.8769, 0.1308, 0.0355], ["As", 0.6072, 0.8814, 0.0425], ["As", 0.8991, 0.6329, 0.0373], ["Ga", 0.9549, 0.2834, 0.9917], ["In", 0.2587, 0.9834, 0.9993], ["Ga", 0.0502, 0.7531, 0.9987], ["In", 0.235, 0.5107, 0.0041], ["Ga", 0.5038, 0.2338, 0.9979], ["In", 0.7267, 0.0121, 0.9968], ["Ga", 0.4597, 0.7756, 0.0082], ["In", 0.7572, 0.5039, 0.9988], ["O", 0.2603, 0.8113, 0.4822], ["O", 0.3796, 0.4475, 0.8708], ["O", 0.0072, 0.7223, 0.5141], ["O", 0.9881, 0.3842, 0.894], ["O", 0.4253, 0.6919, 0.7728], ["O", 0.9171, 0.8882, 0.4472], ["Si", 0.5681, 0.1829, 0.7565], ["Sc", 0.5691, 0.1903, 0.5078], ["O", 0.6078, 0.9896, 0.8104], ["O", 0.1849, 0.0222, 0.9453], ["O", 0.2508, 0.5424, 0.7719], ["Sc", 0.8738, 0.8561, 0.7561], ["O", 0.3483, 0.5145, 0.9575], ["O", 0.2524, 0.0767, 0.5144], ["O", 0.8088, 0.004, 0.5161], ["O", 0.4193, 0.0563, 0.9228], ["O", 0.0142, 0.4114, 0.6933], ["Si", 0.7324, 0.5039, 0.7193], ["Sc", 0.6833, 0.0944, 0.8456], ["O", 0.8408, 0.4357, 0.7419], ["O", 0.7808, 0.4652, 0.8952], ["Sc", 0.8562, 0.1536, 0.5304], ["O", 0.0353, 0.1354, 0.8174], ["O", 0.4708, 0.1944, 0.7904], ["O", 0.5587, 0.567, 0.9094], ["Si", 0.7607, 0.3479, 0.9205], ["O", 0.5822, 0.6678, 0.8279], ["Sc", 0.3494, 0.9141, 0.9007], ["O", 0.1045, 0.2067, 0.8835], ["O", 0.322, 0.8214, 0.5569], ["Sc", 0.9316, 0.2295, 0.8579], ["O", 0.2704, 0.048, 0.7925], ["O", 0.0675, 0.9396, 0.5165], ["O", 0.8169, 0.8295, 0.8813], ["O", 0.024, 0.8615, 0.9621], ["O", 0.7878, 0.81, 0.5532], ["Si", 0.8578, 0.6991, 0.6806], ["O", 0.1619, 0.6582, 0.9801], ["O", 0.2739, 0.3569, 0.5646], ["Sc", 0.4657, 0.3095, 0.8338], ["Sc", 0.2795, 0.1494, 0.9068], ["Si", 0.1205, 0.0584, 0.501], ["Si", 0.9711, 0.3808, 0.7362], ["O", 0.5525, 0.2649, 0.7215], ["O", 0.4291, 0.9023, 0.848], ["O", 0.213, 0.5962, 0.8964], ["O", 0.4934, 0.6887, 0.9662], ["Sc", 0.7316, 0.3758, 0.7908], ["O", 0.5176, 0.7818, 0.5177], ["Sc", 0.5581, 0.1528, 0.9218], ["Si", 0.0888, 0.3126, 0.913], ["Sc", 0.1659, 0.9175, 0.7789], ["O", 0.4258, 0.3404, 0.6428], ["O", 0.6262, 0.9443, 0.587], ["Sc", 0.1724, 0.7936, 0.529], ["Sc", 0.4378, 0.3872, 0.5911], ["O", 0.1998, 0.2933, 0.4785], ["O", 0.5087, 0.4871, 0.5378], ["O", 0.0518, 0.4408, 0.7693], ["O", 0.3441, 0.8411, 0.9781], ["Si", 0.5175, 0.4249, 0.4957], ["O", 0.7107, 0.6279, 0.9618], ["O", 0.6482, 0.6471, 0.4279], ["O", 0.4958, 0.527, 0.4655], ["O", 0.7723, 0.9103, 0.9528], ["O", 0.0024, 0.9678, 0.7676], ["O", 0.7843, 0.0033, 0.7583], ["Sc", 0.4081, 0.0558, 0.8271], ["O", 0.8538, 0.2677, 0.4831], ["Si", 0.0942, 0.9238, 0.9285], ["O", 0.0521, 0.4247, 0.5326], ["O", 0.8754, 0.4011, 0.6315], ["O", 0.7968, 0.621, 0.8415], ["Sc", 0.7992, 0.4382, 0.4987], ["Sc", 0.4572, 0.4255, 0.9272], ["O", 0.0668, 0.2693, 0.9559], ["Sc", 0.981, 0.967, 0.8405], ["O", 0.6101, 0.4115, 0.83], ["O", 0.2101, 0.3782, 0.9094], ["O", 0.6129, 0.1353, 0.9768], ["O", 0.5287, 0.0296, 0.5237], ["O", 0.1586, 0.4719, 0.8383], ["O", 0.9558, 0.2483, 0.7446], ["O", 0.6876, 0.215, 0.7819], ["O", 0.8022, 0.2347, 0.8975], ["O", 0.7673, 0.6337, 0.7101], ["O", 0.6792, 0.4376, 0.6849], ["O", 0.2633, 0.0304, 0.8694], ["O", 0.655, 0.5165, 0.7589], ["Si", 0.1753, 0.4411, 0.7908], ["O", 0.8467, 0.0905, 0.8334], ["Sc", 0.6634, 0.913, 0.5272], ["Sc", 0.9631, 0.3788, 0.5801], ["Sc", 0.4362, 0.739, 0.8441], ["O", 0.4586, 0.2183, 0.5594], ["O", 0.9433, 0.6015, 0.6639], ["Sc", 0.3976, 0.9113, 0.5067], ["O", 0.0358, 0.161, 0.5162], ["O", 0.7289, 0.8089, 0.4802], ["O", 0.4375, 0.9394, 0.4539], ["O", 0.8877, 0.8177, 0.8135], ["O", 0.6419, 0.361, 0.4901], ["O", 0.6277, 0.7817, 0.9129], ["Sc", 0.9168, 0.4985, 0.8605], ["Si", 0.2439, 0.4762, 0.8769], ["O", 0.4373, 0.3116, 0.4914], ["O", 0.7126, 0.5758, 0.5114], ["O", 0.9541, 0.4698, 0.4661], ["O", 0.3376, 0.2184, 0.8557], ["Sc", 0.8969, 0.8531, 0.5064], ["O", 0.6657, 0.0034, 0.8949], ["Si", 0.6524, 0.9639, 0.7669], ["O", 0.3588, 0.5575, 0.5934], ["O", 0.217, 0.7711, 0.7577], ["Sc", 0.0364, 0.315, 0.4887], ["O", 0.9007, 0.2256, 0.5804], ["O", 0.6243, 0.3392, 0.9282], ["Si", 0.8666, 0.7377, 0.8503], ["O", 0.0729, 0.4711, 0.6184], ["O", 0.1956, 0.6191, 0.5369], ["Sc", 0.6498, 0.5455, 0.861], ["O", 0.3874, 0.7452, 0.8978], ["O", 0.0133, 0.973, 0.8953], ["Si", 0.7219, 0.8849, 0.9112], ["Sc", 0.0699, 0.5782, 0.5003], ["Sc", 0.5724, 0.1044, 0.5861], ["O", 0.6409, 0.1933, 0.63], ["O", 0.4291, 0.2682, 0.9505], ["Sc", 0.2081, 0.5041, 0.5789], ["Sc", 0.7046, 0.7994, 0.601], ["Sc", 0.5687, 0.3163, 0.6667], ["O", 0.9844, 0.6739, 0.865], ["O", 0.6639, 0.8278, 0.7589], ["O", 0.6894, 0.1898, 0.5516], ["O", 0.831, 0.3624, 0.9639], ["O", 0.6167, 0.1287, 0.4528], ["O", 0.1136, 0.0704, 0.4523], ["Sc", 0.745, 0.2946, 0.5999], ["O", 0.5729, 0.049, 0.7417], ["O", 0.2323, 0.3187, 0.7918], ["Sc", 0.3043, 0.6824, 0.9425], ["O", 0.7913, 0.7602, 0.6468], ["O", 0.5899, 0.6749, 0.5876], ["O", 0.5536, 0.1902, 0.864], ["Sc", 0.6591, 0.5319, 0.5668], ["O", 0.1316, 0.604, 0.4457], ["Sc", 0.1497, 0.7311, 0.8635], ["Sc", 0.1971, 0.1787, 0.822], ["Sc", 0.6152, 0.6808, 0.4833], ["Si", 0.9758, 0.4722, 0.6529], ["Si", 0.2892, 0.6746, 0.7786], ["Sc", 0.3108, 0.2438, 0.526], ["Si", 0.6012, 0.6688, 0.9387], ["Sc", 0.4281, 0.6887, 0.5637], ["O", 0.1148, 0.8671, 0.8298], ["O", 0.616, 0.4074, 0.6021], ["O", 0.81, 0.4264, 0.556], ["O", 0.1852, 0.8274, 0.9109], ["O", 0.8705, 0.3653, 0.8259], ["O", 0.9216, 0.7849, 0.7095], ["Sc", 0.9118, 0.116, 0.7742], ["O", 0.277, 0.6918, 0.8258], ["Sc", 0.5908, 0.6752, 0.7716]]}, "structure_after_r2scan": {"lattice_angstrom": [[11.782, 0.0, 0.0], [0.0, 11.782, 0.0], [0.0, 0.0, 34.821]], "sites_fractional": [["Ga", 0.0028, 0.9756, 0.4205], ["In", 0.2232, 0.2058, 0.4265], ["Ga", 0.0149, 0.5138, 0.4179], ["In", 0.2353, 0.7308, 0.4287], ["Ga", 0.5187, 0.0145, 0.4242], ["In", 0.7404, 0.2202, 0.4317], ["Ga", 0.537, 0.5323, 0.4122], ["In", 0.77, 0.7813, 0.4214], ["As", 0.1155, 0.3617, 0.3822], ["As", 0.3879, 0.1301, 0.3832], ["As", 0.1259, 0.8637, 0.3795], ["As", 0.3834, 0.6342, 0.3808], ["As", 0.6288, 0.3661, 0.3833], ["As", 0.89, 0.1241, 0.3843], ["As", 0.6209, 0.8867, 0.3794], ["As", 0.8898, 0.6349, 0.3802], ["Ga", 0.9976, 0.2495, 0.3385], ["In", 0.255, 0.0017, 0.3396], ["Ga", 0.0039, 0.7512, 0.3372], ["In", 0.2507, 0.4982, 0.3403], ["Ga", 0.5017, 0.2552, 0.3393], ["In", 0.7561, 0.0067, 0.3382], ["Ga", 0.5026, 0.7565, 0.3391], ["In", 0.7545, 0.5022, 0.34], ["As", 0.1151, 0.125, 0.2961], ["As", 0.385, 0.375, 0.2961], ["As", 0.1151, 0.625, 0.2961], ["As", 0.385, 0.875, 0.2961], ["As", 0.6151, 0.125, 0.2961], ["As", 0.885, 0.375, 0.2961], ["As", 0.6151, 0.625, 0.2961], ["As", 0.885, 0.875, 0.2961], ["Ga", 0.0, 0.0, 0.2538], ["In", 0.25, 0.25, 0.2538], ["Ga", 0.0, 0.5, 0.2538], ["In", 0.25, 0.75, 0.2538], ["Ga", 0.5, 0.0, 0.2538], ["In", 0.75, 0.25, 0.2538], ["Ga", 0.5, 0.5, 0.2538], ["In", 0.75, 0.75, 0.2538], ["As", 0.1151, 0.375, 0.2115], ["As", 0.385, 0.125, 0.2115], ["As", 0.1151, 0.875, 0.2115], ["As", 0.385, 0.625, 0.2115], ["As", 0.6151, 0.375, 0.2115], ["As", 0.885, 0.125, 0.2115], ["As", 0.6151, 0.875, 0.2115], ["As", 0.885, 0.625, 0.2115], ["Ga", 0.0, 0.25, 0.1692], ["In", 0.25, 0.0, 0.1692], ["Ga", 0.0, 0.75, 0.1692], ["In", 0.25, 0.5, 0.1692], ["Ga", 0.5, 0.25, 0.1692], ["In", 0.75, 0.0, 0.1692], ["Ga", 0.5, 0.75, 0.1692], ["In", 0.75, 0.5, 0.1692], ["As", 0.1151, 0.125, 0.1269], ["As", 0.385, 0.375, 0.1269], ["As", 0.1151, 0.625, 0.1269], ["As", 0.385, 0.875, 0.1269], ["As", 0.6151, 0.125, 0.1269], ["As", 0.885, 0.375, 0.1269], ["As", 0.6151, 0.625, 0.1269], ["As", 0.885, 0.875, 0.1269], ["Ga", 0.0011, 0.0023, 0.0833], ["In", 0.2446, 0.25, 0.0829], ["Ga", 0.9981, 0.5039, 0.0848], ["In", 0.246, 0.7539, 0.0872], ["Ga", 0.4973, 0.9994, 0.0853], ["In", 0.7506, 0.2493, 0.0825], ["Ga", 0.5024, 0.4989, 0.0854], ["In", 0.7511, 0.7472, 0.0818], ["As", 0.0925, 0.3688, 0.0415], ["As", 0.3783, 0.1154, 0.0409], ["As", 0.1232, 0.8808, 0.0431], ["As", 0.3743, 0.6179, 0.0487], ["As", 0.6159, 0.3789, 0.039], ["As", 0.8785, 0.1198, 0.0359], ["As", 0.6012, 0.8706, 0.0425], ["As", 0.8958, 0.6255, 0.0379], ["Ga", 0.9534, 0.2716, 0.9929], ["In", 0.2738, 0.9684, 0.9945], ["Ga", 0.0431, 0.7366, 0.9997], ["In", 0.236, 0.4979, 0.007], ["Ga", 0.5147, 0.2261, 0.004], ["In", 0.7283, 0.9958, 0.9982], ["Ga", 0.4653, 0.7523, 0.0049], ["In", 0.7659, 0.49, 0.9961], ["O", 0.2538, 0.7989, 0.4818], ["O", 0.3924, 0.4108, 0.8721], ["O", 0.0005, 0.7093, 0.5126], ["O", 0.0019, 0.3641, 0.8905], ["O", 0.444, 0.6648, 0.7625], ["O", 0.9094, 0.8796, 0.4462], ["Si", 0.5632, 0.1556, 0.7553], ["Sc", 0.559, 0.18, 0.5075], ["O", 0.629, 0.9808, 0.8157], ["O", 0.1827, 0.9857, 0.942], ["O", 0.2621, 0.5271, 0.7691], ["Sc", 0.8746, 0.8365, 0.7603], ["O", 0.3391, 0.4995, 0.9568], ["O", 0.2445, 0.0663, 0.5135], ["O", 0.7996, 0.9892, 0.5158], ["O", 0.4017, 0.0491, 0.928], ["O", 0.015, 0.3944, 0.6911], ["Si", 0.7269, 0.4747, 0.7196], ["Sc", 0.7045, 0.0743, 0.8562], ["O", 0.8452, 0.4201, 0.7401], ["O", 0.7893, 0.4376, 0.8923], ["Sc", 0.8466, 0.1394, 0.5299], ["O", 0.0601, 0.1247, 0.8154], ["O", 0.4755, 0.169, 0.7922], ["O", 0.5637, 0.551, 0.9079], ["Si", 0.7635, 0.323, 0.9178], ["O", 0.5844, 0.6322, 0.8263], ["Sc", 0.3648, 0.8857, 0.9074], ["O", 0.0867, 0.1688, 0.893], ["O", 0.3163, 0.8069, 0.5555], ["Sc", 0.9479, 0.2101, 0.856], ["O", 0.2907, 0.0105, 0.7887], ["O", 0.0611, 0.9266, 0.5155], ["O", 0.825, 0.7816, 0.8895], ["O", 0.0182, 0.8304, 0.9592], ["O", 0.7809, 0.7948, 0.5537], ["Si", 0.8401, 0.6783, 0.6829], ["O", 0.1539, 0.6389, 0.9812], ["O", 0.2651, 0.3472, 0.5639], ["Sc", 0.4775, 0.2754, 0.8377], ["Sc", 0.2571, 0.1098, 0.8991], ["Si", 0.1127, 0.0465, 0.5005], ["Si", 0.9756, 0.3665, 0.7347], ["O", 0.5216, 0.218, 0.7179], ["O", 0.4603, 0.8767, 0.8567], ["O", 0.2164, 0.5586, 0.8891], ["O", 0.5326, 0.6446, 0.9751], ["Sc", 0.7372, 0.3505, 0.7902], ["O", 0.5113, 0.7695, 0.5162], ["Sc", 0.5394, 0.148, 0.928], ["Si", 0.0907, 0.2902, 0.9148], ["Sc", 0.1789, 0.8904, 0.7739], ["O", 0.4158, 0.3236, 0.6414], ["O", 0.6183, 0.929, 0.5864], ["Sc", 0.1649, 0.7803, 0.5286], ["Sc", 0.4303, 0.3745, 0.5904], ["O", 0.1905, 0.2825, 0.478], ["O", 0.5, 0.4798, 0.5361], ["O", 0.0587, 0.4306, 0.7662], ["O", 0.3602, 0.8244, 0.972], ["Si", 0.5096, 0.4149, 0.4945], ["O", 0.7402, 0.5979, 0.9518], ["O", 0.6426, 0.6396, 0.426], ["O", 0.4904, 0.5163, 0.4637], ["O", 0.7779, 0.8757, 0.9598], ["O", 0.011, 0.9477, 0.7684], ["O", 0.7939, 0.9882, 0.7596], ["Sc", 0.4201, 0.0219, 0.8304], ["O", 0.8442, 0.2546, 0.4828], ["Si", 0.093, 0.8867, 0.9262], ["O", 0.0379, 0.4102, 0.5311], ["O", 0.8671, 0.3843, 0.6313], ["O", 0.8035, 0.6006, 0.8409], ["Sc", 0.7923, 0.4254, 0.4983], ["Sc", 0.4618, 0.4166, 0.9301], ["O", 0.0719, 0.2761, 0.9597], ["Sc", 0.002, 0.9488, 0.8364], ["O", 0.6195, 0.375, 0.8316], ["O", 0.2178, 0.3381, 0.9051], ["O", 0.614, 0.1219, 0.9792], ["O", 0.5224, 0.0163, 0.5234], ["O", 0.1859, 0.4227, 0.8318], ["O", 0.9641, 0.2337, 0.7438], ["O", 0.6867, 0.2035, 0.7724], ["O", 0.8042, 0.2107, 0.8937], ["O", 0.7435, 0.6089, 0.7095], ["O", 0.6733, 0.399, 0.6874], ["O", 0.2794, 0.9803, 0.8685], ["O", 0.6558, 0.4845, 0.7603], ["Si", 0.1885, 0.4198, 0.7832], ["O", 0.8624, 0.0754, 0.8311], ["Sc", 0.6558, 0.8968, 0.5272], ["Sc", 0.9531, 0.3657, 0.5793], ["Sc", 0.4567, 0.7134, 0.8517], ["O", 0.4496, 0.206, 0.5578], ["O", 0.9247, 0.5815, 0.6653], ["Sc", 0.3911, 0.8984, 0.5061], ["O", 0.0263, 0.1476, 0.5154], ["O", 0.7238, 0.795, 0.4799], ["O", 0.4281, 0.9279, 0.4524], ["O", 0.8922, 0.8074, 0.8191], ["O", 0.6337, 0.3497, 0.4896], ["O", 0.6249, 0.7647, 0.9171], ["Sc", 0.9228, 0.4752, 0.8579], ["Si", 0.2544, 0.4351, 0.873], ["O", 0.4279, 0.3029, 0.4904], ["O", 0.7061, 0.5629, 0.5099], ["O", 0.9467, 0.457, 0.4639], ["O", 0.325, 0.1838, 0.8481], ["Sc", 0.8893, 0.8398, 0.5063], ["O", 0.6927, 0.9721, 0.8992], ["Si", 0.665, 0.9475, 0.7723], ["O", 0.353, 0.545, 0.5929], ["O", 0.2356, 0.7481, 0.7543], ["Sc", 0.0261, 0.3012, 0.4874], ["O", 0.8903, 0.2132, 0.5793], ["O", 0.6262, 0.3197, 0.9239], ["Si", 0.8763, 0.7142, 0.8531], ["O", 0.0617, 0.4625, 0.6173], ["O", 0.1869, 0.6054, 0.5365], ["Sc", 0.6578, 0.5158, 0.8605], ["O", 0.3879, 0.7132, 0.9022], ["O", 0.019, 0.9351, 0.8911], ["Si", 0.7352, 0.8521, 0.9169], ["Sc", 0.063, 0.5643, 0.4995], ["Sc", 0.562, 0.089, 0.5843], ["O", 0.6289, 0.1776, 0.6285], ["O", 0.4418, 0.2678, 0.9577], ["Sc", 0.2011, 0.4942, 0.5793], ["Sc", 0.6977, 0.7868, 0.6017], ["Sc", 0.5528, 0.2882, 0.6675], ["O", 0.9984, 0.6475, 0.8609], ["O", 0.6815, 0.81, 0.7658], ["O", 0.6798, 0.1771, 0.5508], ["O", 0.8296, 0.3386, 0.9615], ["O", 0.6084, 0.1191, 0.4524], ["O", 0.1067, 0.0606, 0.4518], ["Sc", 0.7345, 0.2811, 0.5998], ["O", 0.5755, 0.0177, 0.746], ["O", 0.2418, 0.3002, 0.7722], ["Sc", 0.2737, 0.6497, 0.9378], ["O", 0.7789, 0.7468, 0.6495], ["O", 0.5841, 0.6638, 0.5863], ["O", 0.5478, 0.1497, 0.868], ["Sc", 0.6525, 0.5202, 0.5653], ["O", 0.1259, 0.5941, 0.445], ["Sc", 0.164, 0.7066, 0.8573], ["Sc", 0.2236, 0.1618, 0.8021], ["Sc", 0.6081, 0.6679, 0.482], ["Si", 0.9668, 0.4568, 0.6523], ["Si", 0.3128, 0.6547, 0.7752], ["Sc", 0.3014, 0.234, 0.5254], ["Si", 0.6174, 0.6427, 0.9392], ["Sc", 0.4228, 0.6748, 0.5628], ["O", 0.1284, 0.8391, 0.8245], ["O", 0.607, 0.3953, 0.5998], ["O", 0.8006, 0.4142, 0.5557], ["O", 0.1828, 0.7888, 0.9088], ["O", 0.8814, 0.3431, 0.8235], ["O", 0.9062, 0.7547, 0.7142], ["Sc", 0.9235, 0.0992, 0.7734], ["O", 0.3076, 0.6763, 0.8226], ["Sc", 0.6046, 0.6513, 0.7703]]}, "definitions": "The barrier for holes is the channel's valence edge less the insulator's, and that for electrons is the insulator's conduction edge less the channel's. By our own rule, the glass's valence edge passes over one filled level for every 20 anions, which in oxides usually puts it 0.2 to 0.7 eV under the highest, and with nitrogen can put it further. Its conduction edge passes over up to as many empty levels that are spread over fewer than ten atoms.", "run_times": ["r²SCAN and HSE06 on the channel's crystal in our DFT code (8 atoms): 279 s on 16 vCPUs (AMD EPYC).", "melt, quench and vibrations of the glass with PET-MAD, 6 runs (106 atoms): 912 to 1,011 s each on 4 vCPUs (Intel Xeon).", "r²SCAN relaxation of the glass in our DFT code, 6 runs (106 atoms): 208 to 504 s each on 16 vCPUs (AMD EPYC, Intel Xeon).", "levels of the glass in our DFT code, once with HSE06 and twice with dielectric-dependent PBE0, 6 runs (106 atoms): 251 to 939 s each on 16 vCPUs (AMD EPYC, Intel Xeon).", "melt and quench of the insulator on the channel with PET-MAD, 10 runs (251 atoms): 614 to 1,369 s each on 16 vCPUs (AMD EPYC, Intel Xeon).", "r²SCAN relaxation of the stack in our DFT code, 10 runs (251 atoms): 253 to 1,105 s each on 16 vCPUs (AMD EPYC, Intel Xeon)."]}